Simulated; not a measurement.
{"formula": "La2CoC4", "space_group": "Ibam", "property": "magnetic ground state among collinear orders", "method": {"name": "r²SCAN", "program": "dft", "known_error": "On metals of V to Ni other than oxides and halides in our tests, it told rightly whether a magnet has a net moment or is an antiferromagnet in 82 of 96, made strong magnets' net moments 14% too large on average, and gave moments to 13 of 22 that have no magnetic order. Its competing phases and elements may have used any of our builds. Put on one zero, their energies agreed within 0.13 meV per atom in nine of ten, but about one magnetic run in fifty ended in another state."}, "notes": ["The moments are spins alone, and a site's is that within a sphere whose radius is about 0.4 of its atom's shortest bond.", "The polarisation is averaged over about 0.1 eV.", "Moments that are too large can reverse the polarisation's sign, as they do in iron.", "r²SCAN puts the magnetic metals Cr, Fe and Co too low in energy beside many of their compounds, so one that has been made can seem unstable, most of all where that element is among its competing phases.", "In our tests r²SCAN made most magnetic metals' net moments too large, a few by over half. A weak moment can be several times too large, and even a large one may not be real."], "caution": "Some of these results are doubtful; see the notes after them.", "values": {"magnetic_order": "ferromagnetic", "kind_of_order_is_decided_in_this_method": true, "net_moment_μB_per_formula_unit": 0.73, "magnetisation_T": 0.08, "site_moments_μB": {"Co": 0.83}, "spin_polarisation_at_fermi_level_percent": 12, "list_of_orders": [{"order": "parallel spins", "energy_meV_per_magnetic_atom": 0}, {"order": "spins opposed in none of the Co–Co pairs at 2.65 Å and 1/4 at 6.51 Å", "energy_meV_per_magnetic_atom": 8.3}, {"order": "spins opposed in all of the Co–Co pairs at 2.65 Å and none at 6.51 Å", "energy_meV_per_magnetic_atom": 9.7}, {"order": "spins opposed in none of the Co–Co pairs at 2.65 Å and all at 6.51 Å", "energy_meV_per_magnetic_atom": 9.8}]}, "structure": {"cell": {"a": 7.513, "b": 10.634, "c": 5.299}, "sites": [["La", "8j", 0.1724, 0.356, 0], ["Co", "4a", 0, 0, 0.25], ["C", "8j", 0.1612, 0.0775, 0], ["C", "8j", 0.1698, 0.6191, 0]], "relaxed_in": "r²SCAN", "starting_structure": "a calculated one from the Alexandria database"}, "ground_state": {"method": "r²SCAN", "program": "dft", "energy_above_hull_meV_per_atom": 73}, "notes_on_the_results": {"notes": ["By their coarse meshes of k-points, the list's energies can be several meV off.", "This is the lowest state found from nine collinear starts. The list's distances and energies, per Co, are from rougher runs with fewer k-points, on the structure relaxed from parallel spins. With the two compared states relaxed and with the full k-points, the best other state of short period (spins opposed in all of the pairs at 2.65 Å and none at 6.51 Å) lies 9.1 meV per Co higher. An order that turns over less often, as with two layers up and two down, or unevenly, as with one spin in four, lies closer to parallel spins, at +7.1 meV per Co with the full k-points, but isn't counted as the best other state. The list leaves out further states, from +10.3 up."]}}